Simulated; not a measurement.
{"series": "the core lines of Si₃N₄ on the polar faces of Al₀.₂₅Ga₀.₇₅N and of stacks of the same bonding, by the channel's share of Al", "what_changes": "the channel's share of Al", "about": "These values are gathered from the members' own records, and the series may have further members that aren't given here. A pair of members is compared in the methods that have both. The methods disagree on it if two put it in opposite orders, each by more than any stated margin, and it's otherwise too close to tell if one is within that margin. Signs are counted likewise. A percentage is null where the mean size is within the margin. Agreement between methods doesn't show that they're right.", "quantities": [{"quantity": "the mean Ga 2p binding energy from the valence edge of the first layer, less that of gaseous GaCl₃ from the vacuum, in eV, in layer 1", "methods_and_checks": [{"for": ["0% (GaN, in a stack of Si₃N₄ on the polar faces of GaN)"], "about": "XPS binding energies by ΔSCF in VASP 6.6.1, with plane waves to 420 eV and PAW potentials, in the screened hybrid HSE06, the meta-GGA r²SCAN and the GGA PBEsol, each self-consistent. A binding energy is the total energy with one core electron taken from one atom, less the ground state's, with the atoms held. The valence electrons relax about the hole. The hole is spherical and has no spin, and the other core electrons are frozen, so there are no multiplets, spin–orbit splittings, satellites or widths. The structures were relaxed beforehand in our DFT code's HSE06. The runs have the one k-point (¼, ¼, ¼). The electron leaves the cell, and the hole's periodic images are removed by this study's own solution of Komsa and Pasquarello's model, with the layers' calculated optical permittivities. That leaves a lone hole at its nearest interface, with the thick layer on each side going on for ever, and with any layer of under 8.5 Å between them as it is. No layer has free carriers. Each binding energy is calculated as a difference from the same line in a gas. A shift uses no measured value. The valence edge of GaN is its bulk's, at the layer's middle in the clean stack, in each functional's own bands, and a crystal's includes spin–orbit coupling. Its distance from this cell's last filled level is our DFT code's, with r²SCAN's for PBEsol. A measurement from the Fermi level is higher by that level's height over the edge. Against measurements, this study's HSE06 values (r²SCAN's at metals) were off on average by 0.32 eV (28.4%) in 55 shifts of atoms at interfaces or defects (with the right sign in 50 of the 51 of 0.3 eV or more), 0.33 eV (12.1%) in 16 shifts between layers (with the right sign in 16 of the 16 of 0.3 eV or more) and 0.42 eV (42% of a typical shift of 1 eV) in 38 lines counted from another element's or from a metal's Fermi level. Our marks are 25% with nine right signs in ten for each of the first two groups, and 0.5 eV for the third. By those, the first misses. Without GeO₂'s values, whose miss led us to change Ge's PAW file, the first group was 0.29 eV (26.6%) off, and the first misses. 49 more measured values have no calculated one. A measured peak's assignment to a bonding is itself often inferred, and some were measured on another shell, as Ga's and Ge's 3d. Of the shifts in the first two groups, Ga's 6 were 0.39 eV (55%) off, too small. As a test of the frozen core, HSE06's shifts between gas molecules were set against all-electron ΔSCF in PySCF: Ga 2p was, on average over 2 shifts, 0.08 eV (5%) too large. Each value is a layer's mean, in one small model, and atoms of one bonding differ by a few tenths of an eV in a glass. The core is frozen but for the hole."}, {"for": ["25% (Al₀.₂₅Ga₀.₇₅N, in a stack of Si₃N₄ on the polar faces of Al₀.₂₅Ga₀.₇₅N)"], "about": "XPS binding energies by ΔSCF in VASP 6.6.1, with plane waves to 420 eV and PAW potentials, in the screened hybrid HSE06, the meta-GGA r²SCAN and the GGA PBEsol, each self-consistent. A binding energy is the total energy with one core electron taken from one atom, less the ground state's, with the atoms held. The valence electrons relax about the hole. The hole is spherical and has no spin, and the other core electrons are frozen, so there are no multiplets, spin–orbit splittings, satellites or widths. The structures were relaxed beforehand in our DFT code's HSE06. The runs have the one k-point (¼, ¼, ¼). The electron leaves the cell, and the hole's periodic images are removed by this study's own solution of Komsa and Pasquarello's model, with the layers' calculated optical permittivities. That leaves a lone hole at its nearest interface, with the thick layer on each side going on for ever, and with any layer of under 8.5 Å between them as it is. No layer has free carriers. Each binding energy is calculated as a difference from the same line in a gas. A shift uses no measured value. The valence edge of Al₀.₂₅Ga₀.₇₅N is its bulk's, at the layer's middle in the clean stack, in each functional's own bands, and a crystal's includes spin–orbit coupling. Its distance from this cell's last filled level is our DFT code's, with r²SCAN's for PBEsol. A measurement from the Fermi level is higher by that level's height over the edge. Against measurements, this study's HSE06 values (r²SCAN's at metals) were off on average by 0.32 eV (28.4%) in 55 shifts of atoms at interfaces or defects (with the right sign in 50 of the 51 of 0.3 eV or more), 0.33 eV (12.1%) in 16 shifts between layers (with the right sign in 16 of the 16 of 0.3 eV or more) and 0.42 eV (42% of a typical shift of 1 eV) in 38 lines counted from another element's or from a metal's Fermi level. Our marks are 25% with nine right signs in ten for each of the first two groups, and 0.5 eV for the third. By those, the first misses. Without GeO₂'s values, whose miss led us to change Ge's PAW file, the first group was 0.29 eV (26.6%) off, and the first misses. 49 more measured values have no calculated one. A measured peak's assignment to a bonding is itself often inferred, and some were measured on another shell, as Ga's and Ge's 3d. Of the shifts in the first two groups, Ga's 6 were 0.39 eV (55%) off, too small. As a test of the frozen core, HSE06's shifts between gas molecules were set against all-electron ΔSCF in PySCF: Ga 2p was, on average over 2 shifts, 0.08 eV (5%) too large. Each value is a layer's mean, in one small model, and atoms of one bonding differ by a few tenths of an eV in a glass. The core is frozen but for the hole."}], "members": [{"member": "0% (GaN, in a stack of Si₃N₄ on the polar faces of GaN)", "note": "In our DFT code's HSE06 its barrier for holes from amorphous Si₃N₄ into GaN, at its (0001) face, is 0.10 eV (23%) over the median of 4 laboratories' measurements, which span 1.6 eV. In our DFT code's HSE06 its barrier for holes from GaN into amorphous Si₃N₄, at its (000-1) face, is 0.51 eV (11% of the latter layer's calculated gap) under the median of 2 laboratories' measurements.", "HSE06": -11.12, "r²SCAN": -10.55, "PBEsol": -10.24}, {"member": "25% (Al₀.₂₅Ga₀.₇₅N, in a stack of Si₃N₄ on the polar faces of Al₀.₂₅Ga₀.₇₅N)", "note": "In our DFT code's HSE06 its barrier for holes from Al₀.₂₅Ga₀.₇₅N into amorphous Si₃N₄, at its (0001) face, is 0.83 eV (19% of the latter layer's calculated gap) under one laboratory's measurement.", "HSE06": -11.27, "r²SCAN": -10.68, "PBEsol": -10.37}], "agreement": {"margin": 0.1, "all methods": {"on_each_member's_sign": {"agree": 2, "disagree": 0}, "on_each_pair's_order": {"agree": 1, "disagree": 0}}, "r²SCAN against HSE06": {"on_each_member's_sign": {"agree": 2, "disagree": 0}, "on_each_pair's_order": {"agree": 1, "disagree": 0}, "mean_difference": 0.58, "mean_absolute_difference_as_percent_of_the_mean_size": 5.2, "mean_absolute_difference_in_changes_between_members_as_percent_of_their_mean_size": 13.3}, "PBEsol against HSE06": {"on_each_member's_sign": {"agree": 2, "disagree": 0}, "on_each_pair's_order": {"agree": 1, "disagree": 0}, "mean_difference": 0.89, "mean_absolute_difference_as_percent_of_the_mean_size": 7.9, "mean_absolute_difference_in_changes_between_members_as_percent_of_their_mean_size": 13.3}}}, {"quantity": "the mean N 1s binding energy from the valence edge of the first layer, in eV, in layer 1", "methods_and_checks": [{"for": ["0% (GaN, in a stack of Si₃N₄ on the polar faces of GaN)"], "about": "XPS binding energies by ΔSCF in VASP 6.6.1, with plane waves to 420 eV and PAW potentials, in the screened hybrid HSE06, the meta-GGA r²SCAN and the GGA PBEsol, each self-consistent. A binding energy is the total energy with one core electron taken from one atom, less the ground state's, with the atoms held. The valence electrons relax about the hole. The hole is spherical and has no spin, and the other core electrons are frozen, so there are no multiplets, spin–orbit splittings, satellites or widths. The structures were relaxed beforehand in our DFT code's HSE06. The runs have the one k-point (¼, ¼, ¼). The electron leaves the cell, and the hole's periodic images are removed by this study's own solution of Komsa and Pasquarello's model, with the layers' calculated optical permittivities. That leaves a lone hole at its nearest interface, with the thick layer on each side going on for ever, and with any layer of under 8.5 Å between them as it is. No layer has free carriers. Each binding energy is calculated as a difference from the same line in a gas, and put on an absolute scale by the measured N 1s at 405.56 eV in NH₃ (as given in Huang, J. Chem. Theory Comput., 20, 7990, 2024). A shift uses no measured value. The valence edge of GaN is its bulk's, at the layer's middle in the clean stack, in each functional's own bands, and a crystal's includes spin–orbit coupling. Its distance from this cell's last filled level is our DFT code's, with r²SCAN's for PBEsol. A measurement from the Fermi level is higher by that level's height over the edge. Against measurements, this study's HSE06 values (r²SCAN's at metals) were off on average by 0.32 eV (28.4%) in 55 shifts of atoms at interfaces or defects (with the right sign in 50 of the 51 of 0.3 eV or more), 0.33 eV (12.1%) in 16 shifts between layers (with the right sign in 16 of the 16 of 0.3 eV or more) and 0.42 eV (42% of a typical shift of 1 eV) in 38 lines counted from another element's or from a metal's Fermi level. Our marks are 25% with nine right signs in ten for each of the first two groups, and 0.5 eV for the third. By those, the first misses. Without GeO₂'s values, whose miss led us to change Ge's PAW file, the first group was 0.29 eV (26.6%) off, and the first misses. 49 more measured values have no calculated one. A measured peak's assignment to a bonding is itself often inferred, and some were measured on another shell, as Ga's and Ge's 3d. As a test of the frozen core, HSE06's shifts between gas molecules were set against all-electron ΔSCF in PySCF: N 1s was, on average over 5 shifts, 0.07 eV (2%) off. Each value is a layer's mean, in one small model, and atoms of one bonding differ by a few tenths of an eV in a glass. The core is frozen but for the hole."}, {"for": ["25% (Al₀.₂₅Ga₀.₇₅N, in a stack of Si₃N₄ on the polar faces of Al₀.₂₅Ga₀.₇₅N)"], "about": "XPS binding energies by ΔSCF in VASP 6.6.1, with plane waves to 420 eV and PAW potentials, in the screened hybrid HSE06, the meta-GGA r²SCAN and the GGA PBEsol, each self-consistent. A binding energy is the total energy with one core electron taken from one atom, less the ground state's, with the atoms held. The valence electrons relax about the hole. The hole is spherical and has no spin, and the other core electrons are frozen, so there are no multiplets, spin–orbit splittings, satellites or widths. The structures were relaxed beforehand in our DFT code's HSE06. The runs have the one k-point (¼, ¼, ¼). The electron leaves the cell, and the hole's periodic images are removed by this study's own solution of Komsa and Pasquarello's model, with the layers' calculated optical permittivities. That leaves a lone hole at its nearest interface, with the thick layer on each side going on for ever, and with any layer of under 8.5 Å between them as it is. No layer has free carriers. Each binding energy is calculated as a difference from the same line in a gas, and put on an absolute scale by the measured N 1s at 405.56 eV in NH₃ (as given in Huang, J. Chem. Theory Comput., 20, 7990, 2024). A shift uses no measured value. The valence edge of Al₀.₂₅Ga₀.₇₅N is its bulk's, at the layer's middle in the clean stack, in each functional's own bands, and a crystal's includes spin–orbit coupling. Its distance from this cell's last filled level is our DFT code's, with r²SCAN's for PBEsol. A measurement from the Fermi level is higher by that level's height over the edge. Against measurements, this study's HSE06 values (r²SCAN's at metals) were off on average by 0.32 eV (28.4%) in 55 shifts of atoms at interfaces or defects (with the right sign in 50 of the 51 of 0.3 eV or more), 0.33 eV (12.1%) in 16 shifts between layers (with the right sign in 16 of the 16 of 0.3 eV or more) and 0.42 eV (42% of a typical shift of 1 eV) in 38 lines counted from another element's or from a metal's Fermi level. Our marks are 25% with nine right signs in ten for each of the first two groups, and 0.5 eV for the third. By those, the first misses. Without GeO₂'s values, whose miss led us to change Ge's PAW file, the first group was 0.29 eV (26.6%) off, and the first misses. 49 more measured values have no calculated one. A measured peak's assignment to a bonding is itself often inferred, and some were measured on another shell, as Ga's and Ge's 3d. As a test of the frozen core, HSE06's shifts between gas molecules were set against all-electron ΔSCF in PySCF: N 1s was, on average over 5 shifts, 0.07 eV (2%) off. Each value is a layer's mean, in one small model, and atoms of one bonding differ by a few tenths of an eV in a glass. The core is frozen but for the hole."}], "members": [{"member": "0% (GaN, in a stack of Si₃N₄ on the polar faces of GaN)", "note": "In our DFT code's HSE06 its barrier for holes from amorphous Si₃N₄ into GaN, at its (0001) face, is 0.10 eV (23%) over the median of 4 laboratories' measurements, which span 1.6 eV. In our DFT code's HSE06 its barrier for holes from GaN into amorphous Si₃N₄, at its (000-1) face, is 0.51 eV (11% of the latter layer's calculated gap) under the median of 2 laboratories' measurements.", "HSE06": 395.25, "r²SCAN": 395.7, "PBEsol": 396.15}, {"member": "25% (Al₀.₂₅Ga₀.₇₅N, in a stack of Si₃N₄ on the polar faces of Al₀.₂₅Ga₀.₇₅N)", "note": "In our DFT code's HSE06 its barrier for holes from Al₀.₂₅Ga₀.₇₅N into amorphous Si₃N₄, at its (0001) face, is 0.83 eV (19% of the latter layer's calculated gap) under one laboratory's measurement.", "HSE06": 395.01, "r²SCAN": 395.48, "PBEsol": 395.91}], "agreement": {"margin": 0.1, "all methods": {"on_each_member's_sign": {"agree": 2, "disagree": 0}, "on_each_pair's_order": {"agree": 1, "disagree": 0}}, "r²SCAN against HSE06": {"on_each_member's_sign": {"agree": 2, "disagree": 0}, "on_each_pair's_order": {"agree": 1, "disagree": 0}, "mean_difference": 0.46, "mean_absolute_difference_as_percent_of_the_mean_size": 0.1, "mean_absolute_difference_in_changes_between_members_as_percent_of_their_mean_size": 8.3}, "PBEsol against HSE06": {"on_each_member's_sign": {"agree": 2, "disagree": 0}, "on_each_pair's_order": {"agree": 1, "disagree": 0}, "mean_difference": 0.9, "mean_absolute_difference_as_percent_of_the_mean_size": 0.2, "mean_absolute_difference_in_changes_between_members_as_percent_of_their_mean_size": 0.0}}}, {"quantity": "the mean N 1s binding energy from the valence edge of the first layer, in eV, in layer 2", "methods_and_checks": [{"for": ["0% (amorphous Si₃N₄, in a stack of Si₃N₄ on the polar faces of GaN)"], "about": "XPS binding energies by ΔSCF in VASP 6.6.1, with plane waves to 420 eV and PAW potentials, in the screened hybrid HSE06, the meta-GGA r²SCAN and the GGA PBEsol, each self-consistent. A binding energy is the total energy with one core electron taken from one atom, less the ground state's, with the atoms held. The valence electrons relax about the hole. The hole is spherical and has no spin, and the other core electrons are frozen, so there are no multiplets, spin–orbit splittings, satellites or widths. The structures were relaxed beforehand in our DFT code's HSE06. The runs have the one k-point (¼, ¼, ¼). The electron leaves the cell, and the hole's periodic images are removed by this study's own solution of Komsa and Pasquarello's model, with the layers' calculated optical permittivities. That leaves a lone hole at its nearest interface, with the thick layer on each side going on for ever, and with any layer of under 8.5 Å between them as it is. No layer has free carriers. Each binding energy is calculated as a difference from the same line in a gas, and put on an absolute scale by the measured N 1s at 405.56 eV in NH₃ (as given in Huang, J. Chem. Theory Comput., 20, 7990, 2024). A shift uses no measured value. The valence edge of GaN is its bulk's, at the layer's middle in the clean stack, in each functional's own bands, and a crystal's includes spin–orbit coupling. Its distance from this cell's last filled level is our DFT code's, with r²SCAN's for PBEsol. A measurement from the Fermi level is higher by that level's height over the edge. Against measurements, this study's HSE06 values (r²SCAN's at metals) were off on average by 0.32 eV (28.4%) in 55 shifts of atoms at interfaces or defects (with the right sign in 50 of the 51 of 0.3 eV or more), 0.33 eV (12.1%) in 16 shifts between layers (with the right sign in 16 of the 16 of 0.3 eV or more) and 0.42 eV (42% of a typical shift of 1 eV) in 38 lines counted from another element's or from a metal's Fermi level. Our marks are 25% with nine right signs in ten for each of the first two groups, and 0.5 eV for the third. By those, the first misses. Without GeO₂'s values, whose miss led us to change Ge's PAW file, the first group was 0.29 eV (26.6%) off, and the first misses. 49 more measured values have no calculated one. A measured peak's assignment to a bonding is itself often inferred, and some were measured on another shell, as Ga's and Ge's 3d. As a test of the frozen core, HSE06's shifts between gas molecules were set against all-electron ΔSCF in PySCF: N 1s was, on average over 5 shifts, 0.07 eV (2%) off. Each value is a layer's mean, in one small model, and atoms of one bonding differ by a few tenths of an eV in a glass. The core is frozen but for the hole."}, {"for": ["25% (amorphous Si₃N₄, in a stack of Si₃N₄ on the polar faces of Al₀.₂₅Ga₀.₇₅N)"], "about": "XPS binding energies by ΔSCF in VASP 6.6.1, with plane waves to 420 eV and PAW potentials, in the screened hybrid HSE06, the meta-GGA r²SCAN and the GGA PBEsol, each self-consistent. A binding energy is the total energy with one core electron taken from one atom, less the ground state's, with the atoms held. The valence electrons relax about the hole. The hole is spherical and has no spin, and the other core electrons are frozen, so there are no multiplets, spin–orbit splittings, satellites or widths. The structures were relaxed beforehand in our DFT code's HSE06. The runs have the one k-point (¼, ¼, ¼). The electron leaves the cell, and the hole's periodic images are removed by this study's own solution of Komsa and Pasquarello's model, with the layers' calculated optical permittivities. That leaves a lone hole at its nearest interface, with the thick layer on each side going on for ever, and with any layer of under 8.5 Å between them as it is. No layer has free carriers. Each binding energy is calculated as a difference from the same line in a gas, and put on an absolute scale by the measured N 1s at 405.56 eV in NH₃ (as given in Huang, J. Chem. Theory Comput., 20, 7990, 2024). A shift uses no measured value. The valence edge of Al₀.₂₅Ga₀.₇₅N is its bulk's, at the layer's middle in the clean stack, in each functional's own bands, and a crystal's includes spin–orbit coupling. Its distance from this cell's last filled level is our DFT code's, with r²SCAN's for PBEsol. A measurement from the Fermi level is higher by that level's height over the edge. Against measurements, this study's HSE06 values (r²SCAN's at metals) were off on average by 0.32 eV (28.4%) in 55 shifts of atoms at interfaces or defects (with the right sign in 50 of the 51 of 0.3 eV or more), 0.33 eV (12.1%) in 16 shifts between layers (with the right sign in 16 of the 16 of 0.3 eV or more) and 0.42 eV (42% of a typical shift of 1 eV) in 38 lines counted from another element's or from a metal's Fermi level. Our marks are 25% with nine right signs in ten for each of the first two groups, and 0.5 eV for the third. By those, the first misses. Without GeO₂'s values, whose miss led us to change Ge's PAW file, the first group was 0.29 eV (26.6%) off, and the first misses. 49 more measured values have no calculated one. A measured peak's assignment to a bonding is itself often inferred, and some were measured on another shell, as Ga's and Ge's 3d. As a test of the frozen core, HSE06's shifts between gas molecules were set against all-electron ΔSCF in PySCF: N 1s was, on average over 5 shifts, 0.07 eV (2%) off. Each value is a layer's mean, in one small model, and atoms of one bonding differ by a few tenths of an eV in a glass. The core is frozen but for the hole."}], "members": [{"member": "0% (amorphous Si₃N₄, in a stack of Si₃N₄ on the polar faces of GaN)", "note": "In our DFT code's HSE06 its barrier for holes from amorphous Si₃N₄ into GaN, at its (0001) face, is 0.10 eV (23%) over the median of 4 laboratories' measurements, which span 1.6 eV. In our DFT code's HSE06 its barrier for holes from GaN into amorphous Si₃N₄, at its (000-1) face, is 0.51 eV (11% of the latter layer's calculated gap) under the median of 2 laboratories' measurements.", "HSE06": 395.39, "r²SCAN": 395.87, "PBEsol": 396.26}, {"member": "25% (amorphous Si₃N₄, in a stack of Si₃N₄ on the polar faces of Al₀.₂₅Ga₀.₇₅N)", "note": "In our DFT code's HSE06 its barrier for holes from Al₀.₂₅Ga₀.₇₅N into amorphous Si₃N₄, at its (0001) face, is 0.83 eV (19% of the latter layer's calculated gap) under one laboratory's measurement.", "HSE06": 395.16, "r²SCAN": 395.67, "PBEsol": 396.05}], "agreement": {"margin": 0.1, "all methods": {"on_each_member's_sign": {"agree": 2, "disagree": 0}, "on_each_pair's_order": {"agree": 1, "disagree": 0}}, "r²SCAN against HSE06": {"on_each_member's_sign": {"agree": 2, "disagree": 0}, "on_each_pair's_order": {"agree": 1, "disagree": 0}, "mean_difference": 0.495, "mean_absolute_difference_as_percent_of_the_mean_size": 0.1, "mean_absolute_difference_in_changes_between_members_as_percent_of_their_mean_size": 13.0}, "PBEsol against HSE06": {"on_each_member's_sign": {"agree": 2, "disagree": 0}, "on_each_pair's_order": {"agree": 1, "disagree": 0}, "mean_difference": 0.88, "mean_absolute_difference_as_percent_of_the_mean_size": 0.2, "mean_absolute_difference_in_changes_between_members_as_percent_of_their_mean_size": 8.7}}}, {"quantity": "the mean Si 2p binding energy from the valence edge of the first layer, in eV, in layer 2", "methods_and_checks": [{"for": ["0% (amorphous Si₃N₄, in a stack of Si₃N₄ on the polar faces of GaN)"], "about": "XPS binding energies by ΔSCF in VASP 6.6.1, with plane waves to 420 eV and PAW potentials, in the screened hybrid HSE06, the meta-GGA r²SCAN and the GGA PBEsol, each self-consistent. A binding energy is the total energy with one core electron taken from one atom, less the ground state's, with the atoms held. The valence electrons relax about the hole. The hole is spherical and has no spin, and the other core electrons are frozen, so there are no multiplets, spin–orbit splittings, satellites or widths. The structures were relaxed beforehand in our DFT code's HSE06. The runs have the one k-point (¼, ¼, ¼). The electron leaves the cell, and the hole's periodic images are removed by this study's own solution of Komsa and Pasquarello's model, with the layers' calculated optical permittivities. That leaves a lone hole at its nearest interface, with the thick layer on each side going on for ever, and with any layer of under 8.5 Å between them as it is. No layer has free carriers. Each binding energy is calculated as a difference from the same line in a gas, and put on an absolute scale by the measured Si 2p at 107.3 eV in SiH₄ (as given in Ozaki, arXiv:1607.05544, 2016). A shift uses no measured value. The valence edge of GaN is its bulk's, at the layer's middle in the clean stack, in each functional's own bands, and a crystal's includes spin–orbit coupling. Its distance from this cell's last filled level is our DFT code's, with r²SCAN's for PBEsol. A measurement from the Fermi level is higher by that level's height over the edge. Against measurements, this study's HSE06 values (r²SCAN's at metals) were off on average by 0.32 eV (28.4%) in 55 shifts of atoms at interfaces or defects (with the right sign in 50 of the 51 of 0.3 eV or more), 0.33 eV (12.1%) in 16 shifts between layers (with the right sign in 16 of the 16 of 0.3 eV or more) and 0.42 eV (42% of a typical shift of 1 eV) in 38 lines counted from another element's or from a metal's Fermi level. Our marks are 25% with nine right signs in ten for each of the first two groups, and 0.5 eV for the third. By those, the first misses. Without GeO₂'s values, whose miss led us to change Ge's PAW file, the first group was 0.29 eV (26.6%) off, and the first misses. 49 more measured values have no calculated one. A measured peak's assignment to a bonding is itself often inferred, and some were measured on another shell, as Ga's and Ge's 3d. Of the shifts in the first two groups, Si's 36 were 0.20 eV (10.8%) off. As a test of the frozen core, HSE06's shifts between gas molecules were set against all-electron ΔSCF in PySCF: Si 2p was, on average over 5 shifts, 0.26 eV (12%) too large. Each value is a layer's mean, in one small model, and atoms of one bonding differ by a few tenths of an eV in a glass. The core is frozen but for the hole."}, {"for": ["25% (amorphous Si₃N₄, in a stack of Si₃N₄ on the polar faces of Al₀.₂₅Ga₀.₇₅N)"], "about": "XPS binding energies by ΔSCF in VASP 6.6.1, with plane waves to 420 eV and PAW potentials, in the screened hybrid HSE06, the meta-GGA r²SCAN and the GGA PBEsol, each self-consistent. A binding energy is the total energy with one core electron taken from one atom, less the ground state's, with the atoms held. The valence electrons relax about the hole. The hole is spherical and has no spin, and the other core electrons are frozen, so there are no multiplets, spin–orbit splittings, satellites or widths. The structures were relaxed beforehand in our DFT code's HSE06. The runs have the one k-point (¼, ¼, ¼). The electron leaves the cell, and the hole's periodic images are removed by this study's own solution of Komsa and Pasquarello's model, with the layers' calculated optical permittivities. That leaves a lone hole at its nearest interface, with the thick layer on each side going on for ever, and with any layer of under 8.5 Å between them as it is. No layer has free carriers. Each binding energy is calculated as a difference from the same line in a gas, and put on an absolute scale by the measured Si 2p at 107.3 eV in SiH₄ (as given in Ozaki, arXiv:1607.05544, 2016). A shift uses no measured value. The valence edge of Al₀.₂₅Ga₀.₇₅N is its bulk's, at the layer's middle in the clean stack, in each functional's own bands, and a crystal's includes spin–orbit coupling. Its distance from this cell's last filled level is our DFT code's, with r²SCAN's for PBEsol. A measurement from the Fermi level is higher by that level's height over the edge. Against measurements, this study's HSE06 values (r²SCAN's at metals) were off on average by 0.32 eV (28.4%) in 55 shifts of atoms at interfaces or defects (with the right sign in 50 of the 51 of 0.3 eV or more), 0.33 eV (12.1%) in 16 shifts between layers (with the right sign in 16 of the 16 of 0.3 eV or more) and 0.42 eV (42% of a typical shift of 1 eV) in 38 lines counted from another element's or from a metal's Fermi level. Our marks are 25% with nine right signs in ten for each of the first two groups, and 0.5 eV for the third. By those, the first misses. Without GeO₂'s values, whose miss led us to change Ge's PAW file, the first group was 0.29 eV (26.6%) off, and the first misses. 49 more measured values have no calculated one. A measured peak's assignment to a bonding is itself often inferred, and some were measured on another shell, as Ga's and Ge's 3d. Of the shifts in the first two groups, Si's 36 were 0.20 eV (10.8%) off. As a test of the frozen core, HSE06's shifts between gas molecules were set against all-electron ΔSCF in PySCF: Si 2p was, on average over 5 shifts, 0.26 eV (12%) too large. Each value is a layer's mean, in one small model, and atoms of one bonding differ by a few tenths of an eV in a glass. The core is frozen but for the hole."}], "members": [{"member": "0% (amorphous Si₃N₄, in a stack of Si₃N₄ on the polar faces of GaN)", "note": "In our DFT code's HSE06 its barrier for holes from amorphous Si₃N₄ into GaN, at its (0001) face, is 0.10 eV (23%) over the median of 4 laboratories' measurements, which span 1.6 eV. In our DFT code's HSE06 its barrier for holes from GaN into amorphous Si₃N₄, at its (000-1) face, is 0.51 eV (11% of the latter layer's calculated gap) under the median of 2 laboratories' measurements.", "HSE06": 100.07, "r²SCAN": 100.55, "PBEsol": 100.65}, {"member": "25% (amorphous Si₃N₄, in a stack of Si₃N₄ on the polar faces of Al₀.₂₅Ga₀.₇₅N)", "note": "In our DFT code's HSE06 its barrier for holes from Al₀.₂₅Ga₀.₇₅N into amorphous Si₃N₄, at its (0001) face, is 0.83 eV (19% of the latter layer's calculated gap) under one laboratory's measurement.", "HSE06": 99.85, "r²SCAN": 100.35, "PBEsol": 100.45}], "agreement": {"margin": 0.1, "all methods": {"on_each_member's_sign": {"agree": 2, "disagree": 0}, "on_each_pair's_order": {"agree": 1, "disagree": 0}}, "r²SCAN against HSE06": {"on_each_member's_sign": {"agree": 2, "disagree": 0}, "on_each_pair's_order": {"agree": 1, "disagree": 0}, "mean_difference": 0.49, "mean_absolute_difference_as_percent_of_the_mean_size": 0.5, "mean_absolute_difference_in_changes_between_members_as_percent_of_their_mean_size": 9.1}, "PBEsol against HSE06": {"on_each_member's_sign": {"agree": 2, "disagree": 0}, "on_each_pair's_order": {"agree": 1, "disagree": 0}, "mean_difference": 0.59, "mean_absolute_difference_as_percent_of_the_mean_size": 0.6, "mean_absolute_difference_in_changes_between_members_as_percent_of_their_mean_size": 9.1}}}]}